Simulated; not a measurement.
{"material": "monolayer h-BN on Ti₂CCl₂", "family": "monolayer boron nitride on conductors", "design": {"channel": "h-BN", "contact": "Ti2CCl2", "face": null}, "system": "monolayer h-BN on Ti₂CCl₂", "channel": "h-BN", "contact": "Ti₂CCl₂", "contact_structure": "chlorine-ended MXene", "contact_face": "(0001)", "method": "One unstrained sheet on a slab of the contact, relaxed in r²SCAN+rVV10 by our DFT code, with 0.1 eV of Gaussian smearing, from a structure that the learned potential PET-MAD had chosen and relaxed. The free sheet's HSE06 band edges, with spin–orbit shifts from r²SCAN in VASP, are placed by the electrostatic potential at the sheet's innermost atoms. The values are the cells' weighted mean.", "check_against_measurements": {"summary": "Against published spectra on nine clean conductors (graphite, and faces of Cu, Ni, Pt, Ir, Rh and Ru, such as those of Fernandez et al.), the hole barriers were all too low, by 0.49 eV on average. The change from one contact to another was 0.40 eV off (root mean square), against 0.93 for predicting no change, or 0.39 against 0.52 without Ni. Rh counts at the upper of its two bands, and Ru at an upper band that was read by eye from a figure of Brugger et al. (2008). With the value that they state, the change is 1.14 eV off, against 1.44. A tenth measured contact gave no result. The other properties, the metallic compounds and the layered conductors but graphite weren't compared. These figures are from single relaxations, with no second start close to the contact.", "properties": {"hole barrier": {"bar": "missed, with an error in a change of 1.14 eV if Ru counts at its source's own value, against a bar of 0.40 and 1.44 for predicting no change, though the least resolved change rests on the 0.40 eV that its upper band gives", "least_change_taken_as_resolved": "0.4 eV"}}}, "known_limit": "A grown sheet's large moiré, with its tightly and loosely bound regions, isn't represented. Free h-BN's calculated conduction edge lies at Γ and near the vacuum level, so it is probably a diffuse state outside the sheet, which a contact would move. It was shifted rigidly all the same. The barrier to the sheet's own band at K is about 0.5 eV higher.", "limits": "This is an ideal, clean and static contact to an undoped sheet, unlike a metal that is evaporated straight onto one. The free sheet's edges are moved rigidly, which leaves out the contact's screening of the gap and the mixing of their states. Barriers read from transistors can be far lower. Only pure Fe, Co and Ni have spin, and no charge density wave is looked for, though a contact's free top layer can relax into one. The sheet can shift one thin slab's work function by up to about 0.3 eV.", "definitions": "The electron barrier is the sheet's conduction edge less the Fermi level, and the hole barrier the Fermi level less its valence edge. The spacing is between the two facing planes of atoms. The work of separation parts the two without letting either relax.", "free_sheet": {"structure": "honeycomb", "lattice_A": [2.499, 2.499], "ionisation_energy_eV": 6.576, "electron_affinity_eV": 0.955}, "values": {"electron_barrier_eV": 3.598, "hole_barrier_eV": 2.023, "work_function_of_slab_underside_eV": 4.627, "vacuum_level_change_on_adding_sheet_eV": -0.036, "rigid_work_of_separation_J_per_m2": 0.269, "spacing_between_outer_planes_A": 3.347}, "cells": [{"contact_thickness": "2 layers", "contact_strains": [0.0179, 0.0179], "area_A2": 64.92, "weight": 0.399, "values": {"electron_barrier_eV": 3.719, "hole_barrier_eV": 1.902, "work_function_of_slab_underside_eV": 4.747, "vacuum_level_change_on_adding_sheet_eV": -0.037, "rigid_work_of_separation_J_per_m2": 0.262, "spacing_between_outer_planes_A": 3.349}, "largest_force_eV_per_A": 0.007, "structure_from_learned_potential": {"cell_A": [[0.0, 8.658, 0.0], [-7.498, -4.329, 0.0], [0.0, 0.0, 31.514]], "symbols": ["B", "N", "B", "N", "B", "N", "B", "N", "B", "N", "B", "N", "B", "N", "B", "N", "B", "N", "B", "N", "B", "N", "B", "N", "Cl", "Cl", "Cl", "Cl", "Cl", "Cl", "Cl", "Ti", "Ti", "Ti", "Ti", "Ti", "Ti", "Ti", "C", "C", "C", "C", "C", "C", "C", "Ti", "Ti", "Ti", "Ti", "Ti", "Ti", "Ti", "Cl", "Cl", "Cl", "Cl", "Cl", "Cl", "Cl", "Cl", "Cl", "Cl", "Cl", "Cl", "Cl", "Cl", "Ti", "Ti", "Ti", "Ti", "Ti", "Ti", "Ti", "C", "C", "C", "C", "C", "C", "C", "Ti", "Ti", "Ti", "Ti", "Ti", "Ti", "Ti", "Cl", "Cl", "Cl", "Cl", "Cl", "Cl", "Cl"], "positions_A": [[-11.231, 0.733, 24.45], [-11.231, 2.176, 24.456], [-8.731, 0.732, 24.451], [-8.73, 2.175, 24.473], [-9.98, 2.896, 24.467], [-9.981, 4.339, 24.483], [-11.23, 5.061, 24.466], [-11.232, 6.505, 24.459], [-7.481, 2.897, 24.488], [-7.482, 4.34, 24.514], [-8.732, 5.06, 24.49], [-8.733, 6.503, 24.476], [-9.982, 7.226, 24.452], [-9.982, 8.669, 24.439], [-4.982, 2.898, 24.469], [-4.983, 4.342, 24.475], [-6.233, 5.062, 24.489], [-6.234, 6.505, 24.482], [-7.483, 7.225, 24.469], [-7.482, 8.668, 24.459], [-4.983, 7.226, 24.465], [-4.983, 8.669, 24.462], [-6.232, 9.391, 24.466], [-6.232, 10.835, 24.482], [-0.002, -0.003, 21.215], [-1.073, 3.092, 21.213], [-3.216, 0.617, 21.211], [-5.357, -1.858, 21.211], [-2.147, 6.181, 21.213], [-4.285, 3.707, 21.213], [-6.429, 1.234, 21.211], [-5.713, 4.947, 19.556], [-6.785, -0.62, 19.556], [-1.429, 1.236, 19.556], [-3.571, -1.238, 19.556], [-0.358, 6.801, 19.556], [-2.5, 4.328, 19.556], [-4.642, 1.854, 19.556], [-7.142, -2.474, 18.464], [-0.715, 4.947, 18.464], [-2.857, 2.474, 18.464], [-4.999, 0.0, 18.464], [-1.785, -0.619, 18.464], [-3.928, 5.566, 18.464], [-6.07, 3.092, 18.465], [-0.0, 0.001, 17.362], [-1.072, 3.094, 17.362], [-3.214, 0.62, 17.362], [-5.356, -1.854, 17.362], [-2.143, 6.186, 17.362], [-4.285, 3.712, 17.362], [-6.428, 1.239, 17.362], [-5.713, 4.948, 15.718], [-6.784, -0.618, 15.718], [-1.428, 1.237, 15.718], [-3.571, -1.237, 15.718], [-0.357, 6.803, 15.718], [-2.499, 4.329, 15.718], [-4.642, 1.855, 15.718], [0.0, 0.0, 12.497], [-1.071, 3.092, 12.497], [-3.214, 0.618, 12.497], [-5.356, -1.855, 12.497], [-2.142, 6.184, 12.497], [-4.285, 3.711, 12.497], [-6.427, 1.237, 12.497], [-5.713, 4.948, 10.847], [-6.784, -0.618, 10.847], [-1.428, 1.237, 10.847], [-3.571, -1.237, 10.847], [-0.357, 6.803, 10.847], [-2.499, 4.329, 10.847], [-4.642, 1.855, 10.847], [-7.141, -2.474, 9.749], [-0.714, 4.948, 9.749], [-2.856, 2.474, 9.749], [-4.999, 0.0, 9.749], [-1.785, -0.618, 9.749], [-3.928, 5.566, 9.749], [-6.07, 3.092, 9.749], [0.0, 0.0, 8.648], [-1.071, 3.092, 8.648], [-3.214, 0.618, 8.648], [-5.356, -1.855, 8.648], [-2.142, 6.184, 8.648], [-4.285, 3.711, 8.648], [-6.427, 1.237, 8.648], [-5.713, 4.948, 7.0], [-6.784, -0.618, 7.0], [-1.428, 1.237, 7.0], [-3.571, -1.237, 7.0], [-0.357, 6.803, 7.0], [-2.499, 4.329, 7.0], [-4.642, 1.855, 7.0]]}, "structure_after_dft": {"cell_A": [[0.0, 8.658, 0.0], [-7.498, -4.329, 0.0], [0.0, 0.0, 31.514]], "symbols": ["B", "N", "B", "N", "B", "N", "B", "N", "B", "N", "B", "N", "B", "N", "B", "N", "B", "N", "B", "N", "B", "N", "B", "N", "Cl", "Cl", "Cl", "Cl", "Cl", "Cl", "Cl", "Ti", "Ti", "Ti", "Ti", "Ti", "Ti", "Ti", "C", "C", "C", "C", "C", "C", "C", "Ti", "Ti", "Ti", "Ti", "Ti", "Ti", "Ti", "Cl", "Cl", "Cl", "Cl", "Cl", "Cl", "Cl", "Cl", "Cl", "Cl", "Cl", "Cl", "Cl", "Cl", "Ti", "Ti", "Ti", "Ti", "Ti", "Ti", "Ti", "C", "C", "C", "C", "C", "C", "C", "Ti", "Ti", "Ti", "Ti", "Ti", "Ti", "Ti", "Cl", "Cl", "Cl", "Cl", "Cl", "Cl", "Cl"], "positions_A": [[-11.23, 0.733, 24.462], [-11.229, 2.176, 24.463], [-8.73, 0.733, 24.461], [-8.729, 2.176, 24.482], [-9.979, 2.898, 24.476], [-9.979, 4.34, 24.488], [-11.229, 5.062, 24.469], [-11.229, 6.505, 24.463], [-7.48, 2.898, 24.499], [-7.48, 4.341, 24.522], [-8.73, 5.062, 24.5], [-8.73, 6.505, 24.484], [-9.979, 7.226, 24.462], [-9.98, 8.67, 24.448], [-4.981, 2.898, 24.477], [-4.981, 4.341, 24.484], [-6.231, 5.062, 24.5], [-6.231, 6.505, 24.489], [-7.48, 7.226, 24.478], [-7.48, 8.67, 24.463], [-4.981, 7.227, 24.47], [-4.981, 8.67, 24.463], [-6.23, 9.392, 24.469], [-6.23, 10.835, 24.487], [-0.0, -0.0, 21.129], [-1.071, 3.094, 21.129], [-3.215, 0.62, 21.128], [-5.354, -1.855, 21.128], [-2.144, 6.184, 21.129], [-4.283, 3.709, 21.129], [-6.428, 1.235, 21.128], [-5.712, 4.947, 19.474], [-6.784, -0.618, 19.474], [-1.428, 1.238, 19.474], [-3.571, -1.237, 19.474], [-0.358, 6.803, 19.474], [-2.499, 4.329, 19.474], [-4.642, 1.855, 19.474], [-7.141, -2.474, 18.401], [-0.714, 4.948, 18.4], [-2.856, 2.474, 18.4], [-4.999, 0.0, 18.4], [-1.785, -0.618, 18.401], [-3.928, 5.566, 18.4], [-6.07, 3.092, 18.401], [-0.0, -0.0, 17.327], [-1.071, 3.092, 17.326], [-3.214, 0.618, 17.326], [-5.356, -1.856, 17.326], [-2.142, 6.184, 17.326], [-4.285, 3.71, 17.326], [-6.427, 1.237, 17.326], [-5.713, 4.948, 15.672], [-6.784, -0.618, 15.672], [-1.428, 1.237, 15.672], [-3.571, -1.237, 15.672], [-0.357, 6.803, 15.672], [-2.499, 4.329, 15.672], [-4.642, 1.855, 15.672], [0.0, 0.0, 12.529], [-1.071, 3.092, 12.529], [-3.214, 0.618, 12.529], [-5.356, -1.855, 12.529], [-2.142, 6.184, 12.529], [-4.285, 3.711, 12.529], [-6.427, 1.237, 12.529], [-5.713, 4.948, 10.874], [-6.784, -0.618, 10.874], [-1.428, 1.237, 10.874], [-3.571, -1.237, 10.874], [-0.357, 6.803, 10.874], [-2.499, 4.329, 10.874], [-4.642, 1.855, 10.874], [-7.141, -2.474, 9.8], [-0.714, 4.948, 9.8], [-2.856, 2.474, 9.8], [-4.999, 0.0, 9.8], [-1.785, -0.618, 9.8], [-3.928, 5.566, 9.8], [-6.07, 3.092, 9.8], [0.0, 0.0, 8.726], [-1.071, 3.092, 8.726], [-3.214, 0.618, 8.726], [-5.356, -1.855, 8.726], [-2.142, 6.184, 8.726], [-4.285, 3.711, 8.726], [-6.427, 1.237, 8.726], [-5.713, 4.948, 7.071], [-6.784, -0.618, 7.071], [-1.428, 1.237, 7.071], [-3.571, -1.237, 7.071], [-0.357, 6.803, 7.071], [-2.499, 4.329, 7.071], [-4.642, 1.855, 7.071]]}}, {"contact_thickness": "2 layers", "contact_strains": [-0.0119, -0.0119], "area_A2": 113.61, "weight": 0.601, "values": {"electron_barrier_eV": 3.518, "hole_barrier_eV": 2.103, "work_function_of_slab_underside_eV": 4.547, "vacuum_level_change_on_adding_sheet_eV": -0.036, "rigid_work_of_separation_J_per_m2": 0.274, "spacing_between_outer_planes_A": 3.346}, "largest_force_eV_per_A": 0.007, "structure_from_learned_potential": {"cell_A": [[-3.749, 10.823, 0.0], [-7.498, -8.658, 0.0], [0.0, 0.0, 31.752]], "symbols": ["B", "N", "B", "N", "B", "N", "B", "N", "B", "N", "B", "N", "B", "N", "B", "N", "B", "N", "B", "N", "B", "N", "B", "N", "B", "N", "B", "N", "B", "N", "B", "N", "B", "N", "B", "N", "B", "N", "B", "N", "B", "N", "Cl", "Cl", "Cl", "Cl", "Cl", "Cl", "Cl", "Cl", "Cl", "Cl", "Cl", "Cl", "Cl", "Ti", "Ti", "Ti", "Ti", "Ti", "Ti", "Ti", "Ti", "Ti", "Ti", "Ti", "Ti", "Ti", "C", "C", "C", "C", "C", "C", "C", "C", "C", "C", "C", "C", "C", "Ti", "Ti", "Ti", "Ti", "Ti", "Ti", "Ti", "Ti", "Ti", "Ti", "Ti", "Ti", "Ti", "Cl", "Cl", "Cl", "Cl", "Cl", "Cl", "Cl", "Cl", "Cl", "Cl", "Cl", "Cl", "Cl", "Cl", "Cl", "Cl", "Cl", "Cl", "Cl", "Cl", "Cl", "Cl", "Cl", "Cl", "Cl", "Cl", "Ti", "Ti", "Ti", "Ti", "Ti", "Ti", "Ti", "Ti", "Ti", "Ti", "Ti", "Ti", "Ti", "C", "C", "C", "C", "C", "C", "C", "C", "C", "C", "C", "C", "C", "Ti", "Ti", "Ti", "Ti", "Ti", "Ti", "Ti", "Ti", "Ti", "Ti", "Ti", "Ti", "Ti", "Cl", "Cl", "Cl", "Cl", "Cl", "Cl", "Cl", "Cl", "Cl", "Cl", "Cl", "Cl", "Cl"], "positions_A": [[-16.157, -5.514, 24.679], [-16.156, -4.072, 24.681], [-17.407, -3.351, 24.672], [-17.407, -1.907, 24.669], [-18.657, -1.185, 24.671], [-18.657, 0.259, 24.672], [-19.906, 0.98, 24.652], [-19.906, 2.424, 24.658], [-14.906, -3.351, 24.68], [-14.907, -1.908, 24.66], [-16.157, -1.186, 24.668], [-16.158, 0.258, 24.682], [-17.407, 0.98, 24.69], [-17.408, 2.423, 24.72], [-18.656, 3.145, 24.696], [-18.656, 4.588, 24.713], [-13.657, -1.187, 24.642], [-13.659, 0.257, 24.642], [-14.908, 0.979, 24.675], [-14.909, 2.422, 24.711], [-16.158, 3.144, 24.729], [-16.157, 4.587, 24.752], [-17.406, 5.308, 24.726], [-17.405, 6.75, 24.706], [-12.409, 0.979, 24.631], [-12.41, 2.422, 24.657], [-13.659, 3.143, 24.691], [-13.659, 4.586, 24.711], [-14.908, 5.307, 24.722], [-14.907, 6.75, 24.699], [-16.156, 7.471, 24.68], [-16.156, 8.914, 24.642], [-9.909, 0.98, 24.634], [-9.909, 2.423, 24.651], [-11.16, 3.143, 24.655], [-11.159, 4.586, 24.671], [-12.409, 5.307, 24.685], [-12.408, 6.75, 24.678], [-13.657, 7.472, 24.669], [-13.657, 8.915, 24.641], [-14.907, 9.636, 24.625], [-14.908, 11.08, 24.615], [0.001, -0.004, 21.409], [-1.728, 2.662, 21.413], [-3.169, -0.17, 21.414], [-4.614, -3.0, 21.408], [-6.056, -5.83, 21.408], [-3.462, 5.329, 21.413], [-4.903, 2.495, 21.419], [-6.345, -0.338, 21.414], [-7.787, -3.166, 21.408], [-5.191, 7.991, 21.408], [-6.634, 5.161, 21.413], [-8.077, 2.327, 21.413], [-9.519, -0.502, 21.409], [-9.708, 3.163, 19.728], [-7.69, -4.996, 19.728], [-1.633, 0.832, 19.729], [-3.075, -1.998, 19.727], [-4.517, -4.829, 19.727], [-9.42, -2.331, 19.727], [-3.364, 3.496, 19.73], [-4.805, 0.666, 19.73], [-6.248, -2.164, 19.728], [-3.652, 8.991, 19.726], [-5.094, 6.161, 19.728], [-6.536, 3.33, 19.73], [-7.978, 0.499, 19.729], [-7.595, -6.827, 18.614], [-1.827, 4.495, 18.614], [-3.269, 1.665, 18.616], [-4.711, -1.165, 18.614], [-6.153, -3.996, 18.614], [-3.557, 7.159, 18.613], [-4.999, 4.328, 18.615], [-6.44, 1.498, 18.616], [-7.883, -1.332, 18.614], [-1.539, -0.999, 18.613], [-6.729, 6.993, 18.613], [-8.171, 4.162, 18.614], [-9.613, 1.331, 18.613], [-0.001, 0.002, 17.489], [-1.732, 2.665, 17.49], [-3.174, -0.164, 17.49], [-4.616, -2.995, 17.49], [-6.057, -5.826, 17.49], [-3.462, 5.329, 17.49], [-4.904, 2.499, 17.491], [-6.346, -0.331, 17.49], [-7.788, -3.162, 17.49], [-5.192, 7.994, 17.489], [-6.634, 5.163, 17.49], [-8.075, 2.332, 17.49], [-9.518, -0.498, 17.489], [-9.709, 3.164, 15.818], [-7.69, -4.995, 15.818], [-1.634, 0.832, 15.818], [-3.076, -1.998, 15.818], [-4.518, -4.829, 15.818], [-9.421, -2.331, 15.818], [-3.365, 3.497, 15.818], [-4.807, 0.666, 15.818], [-6.249, -2.165, 15.818], [-3.653, 8.991, 15.818], [-5.095, 6.161, 15.818], [-6.537, 3.33, 15.818], [-7.979, 0.5, 15.818], [0.0, 0.0, 12.593], [-1.73, 2.664, 12.593], [-3.172, -0.166, 12.593], [-4.614, -2.997, 12.593], [-6.056, -5.828, 12.593], [-3.461, 5.328, 12.593], [-4.903, 2.498, 12.593], [-6.345, -0.333, 12.593], [-7.787, -3.164, 12.593], [-5.191, 7.992, 12.593], [-6.633, 5.162, 12.593], [-8.075, 2.331, 12.593], [-9.517, -0.5, 12.593], [-9.709, 3.164, 10.917], [-7.69, -4.995, 10.917], [-1.634, 0.832, 10.917], [-3.076, -1.998, 10.917], [-4.518, -4.829, 10.917], [-9.421, -2.331, 10.917], [-3.365, 3.497, 10.917], [-4.807, 0.666, 10.917], [-6.249, -2.165, 10.917], [-3.653, 8.991, 10.917], [-5.095, 6.161, 10.917], [-6.537, 3.33, 10.917], [-7.979, 0.5, 10.917], [-7.594, -6.827, 9.798], [-1.826, 4.496, 9.798], [-3.268, 1.665, 9.798], [-4.71, -1.166, 9.798], [-6.152, -3.996, 9.798], [-3.557, 7.16, 9.798], [-4.999, 4.329, 9.798], [-6.441, 1.498, 9.798], [-7.883, -1.332, 9.798], [-1.538, -0.999, 9.798], [-6.729, 6.993, 9.798], [-8.171, 4.163, 9.798], [-9.613, 1.332, 9.798], [0.0, 0.0, 8.676], [-1.73, 2.664, 8.676], [-3.172, -0.166, 8.676], [-4.614, -2.997, 8.676], [-6.056, -5.828, 8.676], [-3.461, 5.328, 8.676], [-4.903, 2.498, 8.676], [-6.345, -0.333, 8.676], [-7.787, -3.164, 8.676], [-5.191, 7.992, 8.676], [-6.633, 5.162, 8.676], [-8.075, 2.331, 8.676], [-9.517, -0.5, 8.676], [-9.709, 3.164, 7.0], [-7.69, -4.995, 7.0], [-1.634, 0.832, 7.0], [-3.076, -1.998, 7.0], [-4.518, -4.829, 7.0], [-9.421, -2.331, 7.0], [-3.365, 3.497, 7.0], [-4.807, 0.666, 7.0], [-6.249, -2.165, 7.0], [-3.653, 8.991, 7.0], [-5.095, 6.161, 7.0], [-6.537, 3.33, 7.0], [-7.979, 0.5, 7.0]]}, "structure_after_dft": {"cell_A": [[-3.749, 10.823, 0.0], [-7.498, -8.658, 0.0], [0.0, 0.0, 31.752]], "symbols": ["B", "N", "B", "N", "B", "N", "B", "N", "B", "N", "B", "N", "B", "N", "B", "N", "B", "N", "B", "N", "B", "N", "B", "N", "B", "N", "B", "N", "B", "N", "B", "N", "B", "N", "B", "N", "B", "N", "B", "N", "B", "N", "Cl", "Cl", "Cl", "Cl", "Cl", "Cl", "Cl", "Cl", "Cl", "Cl", "Cl", "Cl", "Cl", "Ti", "Ti", "Ti", "Ti", "Ti", "Ti", "Ti", "Ti", "Ti", "Ti", "Ti", "Ti", "Ti", "C", "C", "C", "C", "C", "C", "C", "C", "C", "C", "C", "C", "C", "Ti", "Ti", "Ti", "Ti", "Ti", "Ti", "Ti", "Ti", "Ti", "Ti", "Ti", "Ti", "Ti", "Cl", "Cl", "Cl", "Cl", "Cl", "Cl", "Cl", "Cl", "Cl", "Cl", "Cl", "Cl", "Cl", "Cl", "Cl", "Cl", "Cl", "Cl", "Cl", "Cl", "Cl", "Cl", "Cl", "Cl", "Cl", "Cl", "Ti", "Ti", "Ti", "Ti", "Ti", "Ti", "Ti", "Ti", "Ti", "Ti", "Ti", "Ti", "Ti", "C", "C", "C", "C", "C", "C", "C", "C", "C", "C", "C", "C", "C", "Ti", "Ti", "Ti", "Ti", "Ti", "Ti", "Ti", "Ti", "Ti", "Ti", "Ti", "Ti", "Ti", "Cl", "Cl", "Cl", "Cl", "Cl", "Cl", "Cl", "Cl", "Cl", "Cl", "Cl", "Cl", "Cl"], "positions_A": [[-16.154, -5.513, 24.681], [-16.154, -4.07, 24.676], [-17.405, -3.349, 24.662], [-17.405, -1.905, 24.658], [-18.655, -1.184, 24.661], [-18.654, 0.259, 24.666], [-19.904, 0.981, 24.653], [-19.904, 2.424, 24.66], [-14.905, -3.349, 24.683], [-14.905, -1.906, 24.661], [-16.155, -1.184, 24.663], [-16.155, 0.26, 24.681], [-17.405, 0.981, 24.691], [-17.405, 2.424, 24.727], [-18.654, 3.146, 24.704], [-18.654, 4.588, 24.72], [-13.656, -1.184, 24.649], [-13.656, 0.259, 24.648], [-14.906, 0.981, 24.683], [-14.906, 2.424, 24.722], [-16.155, 3.145, 24.742], [-16.155, 4.588, 24.762], [-17.404, 5.31, 24.737], [-17.404, 6.752, 24.715], [-12.406, 0.981, 24.637], [-12.407, 2.424, 24.659], [-13.656, 3.145, 24.701], [-13.656, 4.588, 24.719], [-14.906, 5.309, 24.734], [-14.905, 6.752, 24.709], [-16.155, 7.474, 24.691], [-16.155, 8.916, 24.649], [-9.906, 0.981, 24.639], [-9.906, 2.424, 24.651], [-11.156, 3.145, 24.654], [-11.156, 4.588, 24.664], [-12.406, 5.309, 24.684], [-12.406, 6.752, 24.672], [-13.656, 7.474, 24.673], [-13.655, 8.917, 24.642], [-14.905, 9.638, 24.631], [-14.905, 11.082, 24.617], [0.001, -0.001, 21.332], [-1.728, 2.665, 21.334], [-3.17, -0.168, 21.334], [-4.614, -2.998, 21.332], [-6.057, -5.827, 21.332], [-3.46, 5.331, 21.333], [-4.903, 2.498, 21.336], [-6.346, -0.335, 21.334], [-7.787, -3.163, 21.332], [-5.19, 7.993, 21.331], [-6.634, 5.164, 21.334], [-8.077, 2.33, 21.334], [-9.518, -0.5, 21.332], [-9.709, 3.163, 19.651], [-7.69, -4.995, 19.651], [-1.634, 0.832, 19.652], [-3.076, -1.998, 19.651], [-4.518, -4.828, 19.651], [-9.421, -2.331, 19.651], [-3.364, 3.497, 19.652], [-4.806, 0.666, 19.653], [-6.249, -2.165, 19.651], [-3.653, 8.991, 19.65], [-5.095, 6.162, 19.651], [-6.537, 3.33, 19.652], [-7.98, 0.499, 19.652], [-7.594, -6.827, 18.556], [-1.827, 4.496, 18.557], [-3.268, 1.665, 18.558], [-4.71, -1.165, 18.557], [-6.152, -3.996, 18.556], [-3.557, 7.16, 18.556], [-4.999, 4.329, 18.558], [-6.441, 1.499, 18.558], [-7.883, -1.332, 18.556], [-1.538, -0.999, 18.556], [-6.729, 6.993, 18.556], [-8.171, 4.162, 18.557], [-9.613, 1.332, 18.556], [0.0, -0.0, 17.461], [-1.731, 2.664, 17.462], [-3.172, -0.166, 17.462], [-4.614, -2.997, 17.462], [-6.056, -5.828, 17.462], [-3.461, 5.328, 17.462], [-4.903, 2.497, 17.463], [-6.345, -0.333, 17.462], [-7.787, -3.164, 17.462], [-5.191, 7.992, 17.461], [-6.633, 5.161, 17.462], [-8.075, 2.331, 17.462], [-9.517, -0.5, 17.461], [-9.709, 3.164, 15.78], [-7.69, -4.995, 15.78], [-1.634, 0.832, 15.78], [-3.076, -1.998, 15.78], [-4.518, -4.829, 15.78], [-9.421, -2.331, 15.78], [-3.365, 3.497, 15.78], [-4.807, 0.666, 15.78], [-6.249, -2.165, 15.78], [-3.653, 8.991, 15.78], [-5.095, 6.161, 15.78], [-6.537, 3.33, 15.78], [-7.979, 0.5, 15.78], [0.0, 0.0, 12.626], [-1.73, 2.664, 12.626], [-3.172, -0.166, 12.626], [-4.614, -2.997, 12.626], [-6.056, -5.828, 12.626], [-3.461, 5.328, 12.626], [-4.903, 2.498, 12.626], [-6.345, -0.333, 12.626], [-7.787, -3.164, 12.626], [-5.191, 7.992, 12.626], [-6.633, 5.162, 12.626], [-8.075, 2.331, 12.626], [-9.517, -0.5, 12.626], [-9.709, 3.164, 10.944], [-7.69, -4.995, 10.944], [-1.634, 0.832, 10.944], [-3.076, -1.998, 10.944], [-4.518, -4.829, 10.944], [-9.421, -2.331, 10.944], [-3.365, 3.497, 10.944], [-4.807, 0.666, 10.944], [-6.249, -2.165, 10.944], [-3.653, 8.991, 10.944], [-5.095, 6.161, 10.944], [-6.537, 3.33, 10.944], [-7.979, 0.5, 10.944], [-7.594, -6.827, 9.848], [-1.826, 4.496, 9.848], [-3.268, 1.665, 9.848], [-4.71, -1.166, 9.848], [-6.152, -3.996, 9.848], [-3.557, 7.16, 9.848], [-4.999, 4.329, 9.848], [-6.441, 1.498, 9.848], [-7.883, -1.332, 9.848], [-1.538, -0.999, 9.848], [-6.729, 6.993, 9.848], [-8.171, 4.163, 9.848], [-9.613, 1.332, 9.848], [0.0, 0.0, 8.754], [-1.73, 2.664, 8.754], [-3.172, -0.166, 8.754], [-4.614, -2.997, 8.754], [-6.056, -5.828, 8.754], [-3.461, 5.328, 8.754], [-4.903, 2.498, 8.754], [-6.345, -0.333, 8.754], [-7.787, -3.164, 8.754], [-5.191, 7.992, 8.754], [-6.633, 5.162, 8.754], [-8.075, 2.331, 8.754], [-9.517, -0.5, 8.754], [-9.709, 3.164, 7.072], [-7.69, -4.995, 7.072], [-1.634, 0.832, 7.072], [-3.076, -1.998, 7.072], [-4.518, -4.829, 7.072], [-9.421, -2.331, 7.072], [-3.365, 3.497, 7.072], [-4.807, 0.666, 7.072], [-6.249, -2.165, 7.072], [-3.653, 8.991, 7.072], [-5.095, 6.161, 7.072], [-6.537, 3.33, 7.072], [-7.979, 0.5, 7.072]]}}], "run_times": ["starting structure from the learned potential PET-MAD, 2 runs (94 to 172 atoms): 38 to 99 s each on 16 vCPUs (AMD EPYC, Intel Xeon).", "r²SCAN+rVV10 relaxation in our DFT code (94 atoms): 360 s on 16 vCPUs (AMD EPYC).", "r²SCAN+rVV10 single point in our DFT code, 2 runs (94 to 172 atoms): 82 to 301 s each on 60 vCPUs (AMD EPYC).", "r²SCAN+rVV10 single points on the whole and its two parts in our DFT code (94 atoms): 171 s on 16 vCPUs (Intel Xeon).", "r²SCAN+rVV10 relaxation in our DFT code (172 atoms): 374 s on 60 vCPUs (AMD EPYC).", "r²SCAN+rVV10 single points on the whole and its two parts in our DFT code (172 atoms): 142 s on 60 vCPUs (AMD EPYC)."]}